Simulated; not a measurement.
{"material": "amorphous Si₁₆Te₈₄", "nominal_atomic_percent": {"Si": 16.0, "Te": 84.0}, "how_its_cells_were_made": "A learned potential (a NEP) cooled 6 melts of about 100 atoms (starting temperature 1200 K) at 0.7 K/ps, under 0.3 GPa, and another, PET-MAD, annealed them. VASP, in r²SCAN+rVV10 without spin, then relaxed each glass's atoms and volume at 0 K. The melts were cooled under a load, which was chosen to bring six trial glasses near their measured densities. So fast a quench leaves more disorder than a real glass has, and the composition may really crystallise or unmix.", "cell": "Number 5 of 6. One cell's values scatter about the glass's.", "atoms_in_the_cell": {"Si": 16, "Te": 84}, "structure": {"method": "A learned potential's quench, last relaxed in r²SCAN+rVV10 by our DFT code.", "cubic_cell_side_angstrom": 15.332, "positions_angstrom": {"Si": [[7.31, 1.43, 4.39], [6.61, 0.08, 10.05], [7.21, 7.86, 6.17], [10.63, 1.57, 6.39], [10.8, 2.51, 13.55], [2.79, 11.09, 5.24], [14.8, 5.34, 7.62], [11.88, 14.48, 12.85], [1.07, 13.39, 2.91], [3.16, 10.8, 2.9], [3.12, 1.25, 11.28], [5.41, 5.39, 8.26], [11.37, 13.4, 4.53], [6.71, 3.17, 1.6], [15.21, 12.83, 12.83], [4.61, 3.41, 2.65]], "Te": [[9.18, 12.32, 5.11], [2.33, 13.38, 13.39], [0.29, 10.79, 8.29], [13.14, 12.3, 5.96], [0.64, 7.34, 0.5], [9.9, 10.27, 0.76], [12.13, 13.15, 2.09], [12.64, 10.04, 1.4], [8.14, 1.42, 6.8], [9.58, 5.75, 1.0], [6.7, 11.92, 13.66], [2.76, 14.67, 1.53], [13.36, 4.7, 9.66], [15.09, 8.48, 9.77], [12.88, 3.97, 2.91], [0.36, 4.76, 3.6], [8.11, 9.34, 8.08], [11.47, 3.94, 5.98], [13.46, 6.99, 6.17], [4.73, 11.07, 6.88], [5.14, 7.66, 9.4], [3.02, 7.69, 13.08], [8.01, 14.9, 2.78], [0.97, 9.47, 5.94], [13.78, 14.04, 14.5], [13.95, 14.72, 7.2], [1.91, 13.47, 5.32], [12.21, 8.75, 10.39], [3.17, 3.18, 0.56], [3.35, 3.77, 11.18], [11.84, 4.79, 13.88], [10.79, 4.87, 8.58], [4.75, 1.62, 4.45], [8.45, 8.67, 4.14], [5.53, 13.95, 6.79], [10.45, 10.79, 7.17], [5.27, 0.27, 12.2], [3.38, 4.43, 7.07], [0.84, 11.09, 1.91], [11.5, 0.11, 8.26], [3.17, 12.28, 10.95], [4.7, 8.2, 6.21], [1.65, 6.35, 8.36], [11.21, 0.59, 4.18], [3.54, 6.58, 1.13], [5.91, 3.66, 10.06], [4.62, 9.18, 1.66], [0.15, 7.53, 3.21], [2.01, 15.33, 9.29], [0.74, 6.38, 12.24], [8.65, 12.52, 11.75], [0.09, 10.34, 13.08], [4.73, 12.63, 2.26], [8.48, 2.88, 12.54], [10.77, 1.23, 0.36], [14.07, 3.51, 15.18], [6.43, 0.73, 0.81], [7.34, 7.07, 2.19], [7.05, 4.73, 15.0], [9.55, 8.28, 14.13], [1.49, 0.96, 13.19], [11.03, 7.71, 7.45], [9.66, 14.51, 14.06], [5.67, 6.82, 12.1], [12.73, 9.76, 13.07], [7.45, 5.37, 6.73], [0.08, 3.56, 12.68], [9.24, 9.13, 11.37], [14.65, 13.67, 10.5], [11.97, 12.75, 11.03], [7.13, 13.09, 9.17], [15.23, 1.85, 9.05], [0.98, 1.85, 1.59], [4.94, 10.46, 12.19], [0.12, 3.16, 6.45], [12.99, 7.66, 15.25], [8.75, 6.4, 11.59], [11.98, 6.54, 2.61], [8.45, 3.42, 3.38], [12.34, 1.45, 11.86], [3.7, 5.52, 3.79], [14.28, 14.77, 2.93], [5.15, 1.09, 8.23], [8.89, 1.18, 10.3]]}}, "density": {"method": "The volume that VASP's r²SCAN+rVV10 gave after the learned potential's quench.", "known_error": "It was about 4% under the measured density in 32 chalcogenide glasses and films.", "g_per_cm3": 5.15}, "thermal_conductivity": {"method": "Calculated by the harmonic theory of Allen and Feldman, in r²SCAN+rVV10 without spin, by our plane-wave PAW DFT code. That relaxed the cell's atoms again at its volume, to 0.003 eV/Å, and found its force constants by perturbation theory, at 300 eV and Γ. They were interpolated to 4×4×4 wavevectors. The long-ranged forces of the Born charges are left out in this cell, where the filled and empty levels at that k-point, which may be a defect's, lie within 0.5 eV, and the levels there are smeared by 0.05 eV. A mode's diffusivity sums its couplings to the others by the heat flux, and we gave that sum's delta function a Gaussian's standard deviation of 0.28 meV, which is four spacings of the lower half of the modes. The modes have Bose–Einstein statistics, and the structure is frozen at every temperature. Anharmonicity, the long free paths of sound waves, any electrons' heat and a film's interfaces are left out.", "known_error": "It usually reads low, and it failed its check on changes. For about 35 chalcogenide glasses and films at room temperature, it gave a median of about 0.75 of the measured value, and 0.6 to 1.15 for eight in ten. Most bulk selenides read about 0.7, as did Ge₂Sb₂Te₅, the best-measured film, while one laboratory's films and two Te-rich glasses mostly read high. It followed the changes among bulk Ge–Ga–Se glasses, but among like tellurides it did worse than assuming none. Other temperatures are unchecked, and many such glasses soften or crystallise below 600 K.", "at_300_k_w_per_m_k": 0.13, "along_x_y_and_z_at_300_k_w_per_m_k": [0.136, 0.138, 0.117], "by_temperature_w_per_m_k": {"100 K": 0.123, "150 K": 0.127, "200 K": 0.129, "250 K": 0.13, "300 K": 0.13, "400 K": 0.131, "500 K": 0.131, "600 K": 0.131}}, "run_times": ["r²SCAN+rVV10 relaxation, perturbation theory and Allen–Feldman sums in our DFT code (100 atoms): 2,944 s on 16 vCPUs (AMD EPYC)."]}